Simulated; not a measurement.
{"material": "amorphous Zr₄₇Al₃₁Hf₁₁Y₁₁ oxide", "nominal_atomic_percent": {"Al": 11.11, "Hf": 3.94, "O": 64.16, "Y": 3.94, "Zr": 16.85}, "how_its_cells_were_made": "The learned potential PET-MAD-S 1.6 cooled 6 melts of about 101 atoms (starting temperature 3400 to 4400 K) at 75 to 96 K/ps, with its pressure corrected to DFT's, to 45% of their starting temperature, and then to 300 K in a few ps. VASP, in r²SCAN+rVV10 without spin, then relaxed each glass's atoms and volume at 0 K. Springs kept the hot anions from pairing. So fast a quench leaves more disorder than a real glass has, and the composition may really crystallise or unmix.", "cell": "Number 6 of 6. One cell's values scatter about the glass's.", "atoms_in_the_cell": {"Al": 12, "Hf": 4, "O": 66, "Y": 4, "Zr": 17}, "structure": {"method": "A learned potential's quench, last relaxed in r²SCAN+rVV10 by our DFT code.", "cubic_cell_side_angstrom": 10.629, "positions_angstrom": {"Al": [[0.03, 2.73, 6.04], [5.19, 4.48, 8.5], [9.99, 4.46, 0.59], [7.65, 2.36, 10.26], [6.33, 9.87, 10.34], [7.76, 7.76, 5.17], [0.94, 9.2, 5.32], [6.35, 6.81, 2.89], [9.35, 0.58, 4.97], [3.41, 9.0, 9.48], [7.3, 4.52, 1.4], [8.58, 9.33, 3.2]], "Hf": [[6.01, 1.78, 5.39], [3.01, 7.96, 3.41], [5.34, 5.1, 5.55], [0.17, 6.73, 3.04]], "O": [[7.83, 1.09, 5.82], [1.25, 6.71, 8.3], [0.61, 3.53, 1.53], [2.19, 4.88, 6.64], [6.74, 2.81, 1.14], [4.48, 5.83, 7.35], [1.17, 2.69, 7.52], [5.65, 4.92, 2.18], [5.04, 3.3, 6.74], [4.14, 1.78, 0.43], [8.28, 4.29, 10.52], [7.96, 9.19, 7.9], [3.48, 3.51, 8.7], [7.5, 6.34, 1.61], [6.74, 6.17, 4.5], [1.75, 9.47, 9.76], [5.21, 5.55, 9.96], [9.69, 4.16, 6.59], [2.74, 9.43, 5.04], [3.53, 9.96, 2.75], [10.51, 4.36, 9.49], [7.04, 8.46, 3.49], [3.01, 2.21, 2.81], [8.45, 2.52, 8.59], [9.05, 9.27, 4.99], [9.09, 6.91, 3.94], [8.51, 6.92, 6.58], [5.87, 0.82, 7.35], [0.51, 0.04, 4.49], [6.73, 3.64, 4.88], [3.14, 0.91, 7.77], [6.21, 8.04, 6.29], [8.6, 6.51, 9.08], [3.88, 6.88, 4.99], [10.13, 1.06, 6.63], [1.16, 7.57, 4.7], [9.66, 2.47, 4.52], [2.42, 6.09, 2.71], [10.19, 8.27, 10.07], [1.34, 8.19, 1.96], [0.9, 9.34, 7.03], [6.8, 8.2, 9.98], [10.3, 6.18, 1.03], [3.86, 4.13, 4.56], [1.57, 2.62, 4.96], [6.63, 10.04, 1.38], [3.4, 7.74, 0.07], [8.8, 4.06, 2.36], [3.82, 1.3, 5.32], [5.84, 10.29, 4.91], [2.22, 5.52, 10.41], [5.65, 1.51, 3.31], [6.79, 5.12, 7.6], [3.3, 4.06, 1.47], [9.26, 8.81, 1.7], [1.25, 1.43, 9.98], [0.35, 4.94, 3.89], [9.87, 10.61, 8.93], [0.91, 0.98, 2.05], [4.73, 10.11, 9.63], [8.75, 0.45, 3.21], [6.99, 0.73, 9.68], [6.03, 3.08, 9.29], [4.79, 7.5, 2.41], [9.11, 1.66, 0.61], [3.62, 8.34, 7.86]], "Y": [[10.53, 10.35, 0.38], [8.71, 4.72, 4.61], [9.93, 8.12, 7.88], [4.53, 9.86, 6.51]], "Zr": [[9.71, 2.14, 2.44], [1.0, 0.59, 8.11], [2.14, 2.25, 0.87], [5.55, 10.08, 2.98], [8.13, 0.58, 7.81], [1.65, 4.62, 8.64], [8.67, 4.49, 8.3], [4.97, 2.88, 2.03], [2.81, 6.85, 6.71], [8.5, 7.47, 0.3], [3.04, 2.84, 6.49], [1.34, 7.39, 10.61], [6.86, 7.28, 7.97], [2.36, 0.68, 3.94], [4.78, 1.57, 9.03], [4.08, 5.92, 0.84], [2.18, 4.17, 3.41]]}}, "density": {"method": "The volume that VASP's r²SCAN+rVV10 gave after the learned potential's quench.", "known_error": "It was 4% from the measured density (root mean square) in 45 oxide glasses and dense films.", "g_per_cm3": 5.53}, "thermal_conductivity": {"method": "Calculated by the harmonic theory of Allen and Feldman, in r²SCAN+rVV10 without spin, by our plane-wave PAW DFT code. That relaxed the cell's atoms again at its volume, to 0.003 eV/Å, and found its force constants by perturbation theory, at 500 eV and Γ. They were interpolated to 4×4×4 wavevectors, with the long-ranged forces of the Born charges. A mode's diffusivity sums its couplings to the others by the heat flux, and we gave that sum's delta function a Gaussian's standard deviation of 1.2 meV, which is four spacings of the lower half of the modes. The modes have Bose–Einstein statistics, and the structure is frozen at every temperature. Anharmonicity, the long free paths of sound waves, any electrons' heat and a film's interfaces are left out.", "known_error": "It usually reads low, and it failed its check on films. For about 55 bulk oxide glasses at room temperature, it gave a median 0.8 of the measured value, and 0.65 to 1.1 for eight in ten. About a quarter of those were measured as diffusivities, which we multiplied by our own heat capacities. For 19 oxide and nitride films the median was 0.8 too, but that range was 0.5 to 1.6, and it predicted the changes between one laboratory's films no better than assuming none. In–Zn and In–Ga–Zn oxides read 0.45 to 0.75, and no oxide of Hf or Zr could be checked. Other temperatures are nearly unchecked, and the cold values can be much lower still, as Si₃N₄'s was at 100 K.", "at_300_k_w_per_m_k": 1.06, "along_x_y_and_z_at_300_k_w_per_m_k": [1.05, 1.07, 1.05], "by_temperature_w_per_m_k": {"100 K": 0.459, "150 K": 0.681, "200 K": 0.848, "250 K": 0.97, "300 K": 1.06, "400 K": 1.17, "500 K": 1.23, "600 K": 1.26}}, "dielectric_response": {"method": "Perturbation theory in r²SCAN+rVV10 by our DFT code, on a shifted 2×2×2 mesh, with the ions' part from the harmonic modes at Γ. One soft mode can dominate that part in a cell.", "known_error": "These weren't themselves checked against measurements. In 356 oxide cells both constants were a median 2% above those of a method in VASP, whose static constant erred by about 25% against measured oxides. That one was 1.6 to 1.8 times too high for five of nine films with much La or Zr, and only 0.4 to 0.6 of the four highest measured constants, those of Nb₂O₅, SrTa₂O₆, LaLuO₃ and a bismuth borate.", "electronic_dielectric_constant": 4.16, "static_dielectric_constant": 20.8, "mean_born_charges_e": {"Al": 3.09, "Hf": 4.82, "O": -2.35, "Y": 3.89, "Zr": 4.9}}, "run_times": ["r²SCAN+rVV10 relaxation, perturbation theory with a field and Allen–Feldman sums in our DFT code (103 atoms): 546 s on 16 vCPUs (AMD EPYC)."]}